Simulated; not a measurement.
{"material": "amorphous Nb₂Si₂O₉ on GaN", "family": "amorphous insulators on GaN and silicon carbide", "design": {"channel": "GaN", "host": "Nb", "guest": "Si", "share": 0.5, "nitrogen": 0}, "what": "one cell of amorphous Nb₂Si₂O₉", "formula": "Nb16O72Si16", "method": "Quenched from the melt with the learned potential PET-MAD, which also gave the vibrations, and relaxed with its cell in r²SCAN (our DFT code). The gap with vibrations is from one snapshot, so its difference from the gap at rest is noisy. A gap is at Γ. It passes over one filled level for every 20 anions, and up to as many empty ones that are spread over fewer than ten atoms. The number of empty levels that are passed over is 1 in r²SCAN, 1 in HSE06, and in dielectric-dependent PBE0 0 at rest and 1 in the snapshot. So those four gaps may not all end on the same level. With no empty level passed over in each, and the same filled ones, the gaps would be 3.79, 4.84, 6.39 and 6.11 eV. Our DFT code is version 0.2.0, and VASP is version 6.6.1, in our patched build r10. PET-MAD gives forces in two ways, as the gradient of its energy and by a quicker direct prediction, which needn't agree with it. This cell was quenched with the gradient, and the glasses in the method's own check against measurements with the direct forces. The optical permittivity is from r²SCAN in VASP.", "check_against_measurements": {"summary": "Barriers for holes were compared with 18 photoemission values from three groups, mostly of simple oxides on GaN. A change of insulator within one group's values was 0.63 eV off, against 1.03 eV for predicting no change, but among the metal oxides alone it was hardly better than predicting no change. Barriers for electrons failed the same check (1.6 eV off, no better than no change), and oxynitrides, the interface's own dipole and the other properties are unchecked.", "properties": {"barrier for holes": {"bar": "missed, with an error in a change of 0.63 eV, where 0.5 was allowed and predicting no change gives 1.03", "least_change_taken_as_resolved": "0.65 eV"}}, "failed": {"barrier for electrons": "an error in a change of 1.63 eV, against a bar of 0.50 and 1.60 for predicting no change"}}, "known_limit": "Against 12 measured cases on GaN and SiC, ten of this method's conduction edges were within about 0.8 eV, as often high as low. MgO's was about 3 eV too low, and that of an oxide of Al and Ti 1.5 eV too high. So a change in the barrier for electrons between insulators was no better than predicting none.", "caveats": ["By our own rule, a cell is partly crystallised if its cations' strongest Bragg peak is over half a perfect crystal's. Glassy ones have 0.15 to 0.4 of it, and some lie between.", "The hybrid's gaps of these glasses can miss those of real films by about 2 eV either way. Silica's is 9.9 eV against a measured 8.9 (Afanas'ev and Stesmans, 2000), and MgO's barriers on GaN are 2.3 eV for holes and 0.1 for electrons, against a measured 1.2 and 2.8 (Supardan and colleagues, 2019)."], "quench_ps": 13.8, "partly_crystallised": false, "density_g_cm3": 3.09, "optical_permittivity_zz": 3.006, "gap_ev": {"r2scan": 3.909, "hse06": 4.975, "dielectric_dependent_pbe0": 6.386, "dielectric_dependent_pbe0_with_vibrations": 6.299}, "cations": {"Nb": {"anions_around": 5.062, "median_bond_angstrom": 1.917}, "Si": {"anions_around": 4.062, "median_bond_angstrom": 1.621}}, "largest_force_left_ev_angstrom": 0.053, "structure_from_learned_potential": {"lattice_angstrom": [[12.04, 0.0, 0.0], [0.0, 12.04, 0.0], [0.0, 0.0, 12.04]], "sites_fractional": [["O", 0.0476, 0.517, 0.1277], ["Nb", 0.2388, 0.4945, 0.3756], ["Si", 0.2053, 0.1689, 0.4375], ["Nb", 0.9046, 0.5714, 0.1782], ["O", 0.4409, 0.3922, 0.003], ["O", 0.0658, 0.0758, 0.6855], ["O", 0.2597, 0.3748, 0.8747], ["Nb", 0.1003, 0.7677, 0.3013], ["Nb", 0.9317, 0.6609, 0.4878], ["O", 0.4022, 0.74, 0.7613], ["O", 0.5179, 0.4053, 0.2101], ["O", 0.3357, 0.5709, 0.9281], ["Nb", 0.9938, 0.1932, 0.994], ["Si", 0.3202, 0.442, 0.9733], ["O", 0.4565, 0.1764, 0.5492], ["O", 0.0407, 0.5831, 0.574], ["O", 0.7748, 0.9515, 0.2122], ["O", 0.4551, 0.2115, 0.125], ["Si", 0.299, 0.9754, 0.3138], ["O", 0.1905, 0.6348, 0.342], ["Si", 0.4674, 0.1162, 0.2178], ["Nb", 0.7077, 0.6518, 0.66], ["O", 0.4644, 0.1742, 0.3389], ["O", 0.7724, 0.9343, 0.9029], ["O", 0.4589, 0.9284, 0.6567], ["O", 0.8645, 0.5177, 0.4502], ["O", 0.9632, 0.6497, 0.3084], ["O", 0.0142, 0.0902, 0.1098], ["O", 0.2221, 0.0691, 0.9799], ["Nb", 0.6197, 0.9674, 0.9339], ["O", 0.0823, 0.2215, 0.436], ["O", 0.9048, 0.6485, 0.0244], ["Si", 0.6438, 0.9368, 0.1976], ["O", 0.8456, 0.2905, 0.4536], ["O", 0.0114, 0.9083, 0.2885], ["O", 0.8827, 0.9643, 0.7212], ["O", 0.215, 0.079, 0.3391], ["Nb", 0.9283, 0.9821, 0.1871], ["O", 0.9402, 0.881, 0.0739], ["O", 0.7546, 0.6591, 0.1968], ["O", 0.6629, 0.5317, 0.5683], ["O", 0.2307, 0.0997, 0.5499], ["Si", 0.4298, 0.2537, 0.4422], ["O", 0.8419, 0.427, 0.6601], ["O", 0.6781, 0.3014, 0.5917], ["O", 0.9526, 0.065, 0.902], ["Nb", 0.9326, 0.1745, 0.4198], ["O", 0.3832, 0.9577, 0.418], ["O", 0.5751, 0.8615, 0.8268], ["Nb", 0.4798, 0.0181, 0.5278], ["O", 0.7121, 0.309, 0.8509], ["O", 0.6005, 0.8383, 0.2779], ["Si", 0.1467, 0.5307, 0.6368], ["O", 0.8548, 0.7017, 0.6189], ["O", 0.5866, 0.0561, 0.2111], ["O", 0.0877, 0.7466, 0.1457], ["O", 0.7721, 0.718, 0.4232], ["O", 0.2135, 0.2373, 0.7163], ["O", 0.4628, 0.0193, 0.9307], ["Nb", 0.6705, 0.6999, 0.3137], ["O", 0.9179, 0.0593, 0.5248], ["O", 0.1305, 0.6802, 0.9186], ["O", 0.2784, 0.8354, 0.9128], ["O", 0.2701, 0.0287, 0.7509], ["O", 0.5887, 0.7552, 0.6385], ["Si", 0.524, 0.4586, 0.3346], ["Si", 0.1262, 0.4107, 0.1417], ["Si", 0.5131, 0.3319, 0.0996], ["Si", 0.8976, 0.9495, 0.8558], ["O", 0.8756, 0.1831, 0.696], ["O", 0.6648, 0.1199, 0.9505], ["Nb", 0.3105, 0.9898, 0.8991], ["O", 0.845, 0.2397, 0.0083], ["O", 0.9747, 0.8403, 0.8721], ["Nb", 0.2729, 0.6866, 0.8453], ["O", 0.6626, 0.4238, 0.3631], ["Nb", 0.0127, 0.7501, 0.9997], ["O", 0.0372, 0.7724, 0.4518], ["O", 0.2305, 0.8621, 0.2961], ["O", 0.6384, 0.3107, 0.0562], ["Nb", 0.7762, 0.3045, 0.7064], ["O", 0.0688, 0.3006, 0.0916], ["O", 0.2128, 0.6219, 0.7135], ["Si", 0.7138, 0.2443, 0.9689], ["O", 0.7067, 0.6112, 0.7961], ["O", 0.8962, 0.1221, 0.2864], ["O", 0.2255, 0.4866, 0.5339], ["O", 0.1562, 0.4032, 0.276], ["O", 0.6146, 0.8969, 0.0704], ["O", 0.6138, 1.0, 0.485], ["Si", 0.9356, 0.0685, 0.6587], ["O", 0.8453, 0.445, 0.2025], ["O", 0.5585, 0.5937, 0.3412], ["O", 0.0612, 0.2722, 0.8693], ["Si", 0.1939, 0.111, 0.6786], ["Si", 0.5035, 0.8182, 0.7211], ["Nb", 0.7475, 0.4231, 0.488], ["O", 0.2939, 0.2716, 0.43], ["O", 0.373, 0.0194, 0.2088], ["O", 0.1136, 0.4287, 0.7186], ["O", 0.2449, 0.4377, 0.0833], ["O", 0.4862, 0.3727, 0.4381], ["O", 0.3798, 0.5006, 0.3299], ["Si", 0.1595, 0.3296, 0.7976]]}, "structure_after_r2scan": {"lattice_angstrom": [[11.343, -0.343, -0.004], [-0.343, 11.786, -0.14], [-0.004, -0.14, 12.423]], "sites_fractional": [["O", 0.0402, 0.4796, 0.1512], ["Nb", 0.2718, 0.5026, 0.3749], ["Si", 0.1674, 0.1329, 0.4504], ["Nb", 0.909, 0.5704, 0.1803], ["O", 0.46, 0.4111, 0.9987], ["O", 0.0536, 0.0469, 0.7027], ["O", 0.2754, 0.3814, 0.8669], ["Nb", 0.0986, 0.7602, 0.3031], ["Nb", 0.9372, 0.6596, 0.4938], ["O", 0.3916, 0.7987, 0.7683], ["O", 0.5217, 0.4154, 0.2059], ["O", 0.3635, 0.5888, 0.9082], ["Nb", 0.0289, 0.1825, 0.9936], ["Si", 0.3377, 0.4612, 0.9609], ["O", 0.4554, 0.1919, 0.5179], ["O", 0.0475, 0.577, 0.5734], ["O", 0.7661, 0.9711, 0.1494], ["O", 0.4539, 0.2212, 0.1075], ["Si", 0.3017, 0.9724, 0.306], ["O", 0.1948, 0.627, 0.3479], ["Si", 0.4544, 0.1306, 0.202], ["Nb", 0.7005, 0.6547, 0.6673], ["O", 0.4363, 0.1974, 0.3145], ["O", 0.7593, 0.9088, 0.9365], ["O", 0.4782, 0.9527, 0.6179], ["O", 0.8491, 0.5138, 0.4559], ["O", 0.9686, 0.634, 0.3209], ["O", 0.0163, 0.0992, 0.133], ["O", 0.1847, 0.0938, 0.9637], ["Nb", 0.6129, 0.9775, 0.9418], ["O", 0.0311, 0.1605, 0.458], ["O", 0.9068, 0.6257, 0.0241], ["Si", 0.63, 0.949, 0.1823], ["O", 0.8133, 0.266, 0.4643], ["O", 0.0069, 0.8881, 0.2832], ["O", 0.852, 0.9452, 0.7524], ["O", 0.1985, 0.0496, 0.3511], ["Nb", 0.9303, 0.9759, 0.1812], ["O", 0.9703, 0.8757, 0.0731], ["O", 0.7998, 0.71, 0.1982], ["O", 0.6528, 0.5216, 0.5886], ["O", 0.2159, 0.0726, 0.5572], ["Si", 0.3923, 0.2596, 0.4219], ["O", 0.8581, 0.4134, 0.6517], ["O", 0.6591, 0.2936, 0.6245], ["O", 0.9515, 0.0479, 0.9214], ["Nb", 0.8618, 0.1175, 0.4509], ["O", 0.4143, 0.9767, 0.391], ["O", 0.5827, 0.9297, 0.7986], ["Nb", 0.5121, 0.0449, 0.4996], ["O", 0.7436, 0.317, 0.8624], ["O", 0.614, 0.8586, 0.2778], ["Si", 0.1608, 0.527, 0.6287], ["O", 0.8583, 0.6999, 0.6225], ["O", 0.5789, 0.0713, 0.2118], ["O", 0.0825, 0.7188, 0.1492], ["O", 0.796, 0.7455, 0.4282], ["O", 0.2149, 0.2245, 0.7169], ["O", 0.4396, 0.025, 0.9411], ["Nb", 0.702, 0.7272, 0.3102], ["O", 0.8865, 0.9975, 0.5497], ["O", 0.1323, 0.651, 0.9122], ["O", 0.2388, 0.8414, 0.9254], ["O", 0.2724, 0.0181, 0.755], ["O", 0.5832, 0.7653, 0.6478], ["Si", 0.5278, 0.4725, 0.3269], ["Si", 0.1568, 0.4105, 0.1399], ["Si", 0.5248, 0.3456, 0.094], ["Si", 0.8873, 0.9284, 0.8783], ["O", 0.8625, 0.1604, 0.6855], ["O", 0.676, 0.1265, 0.9557], ["Nb", 0.2843, 0.995, 0.9043], ["O", 0.8754, 0.2429, 0.0165], ["O", 0.9654, 0.8176, 0.8802], ["Nb", 0.2738, 0.6946, 0.8401], ["O", 0.6293, 0.3989, 0.3927], ["Nb", 0.022, 0.7337, 0.0007], ["O", 0.0536, 0.7728, 0.4565], ["O", 0.2499, 0.8445, 0.29], ["O", 0.6583, 0.3217, 0.0586], ["Nb", 0.7836, 0.2964, 0.7147], ["O", 0.1229, 0.2894, 0.0817], ["O", 0.227, 0.6264, 0.708], ["Si", 0.7408, 0.2547, 0.9771], ["O", 0.7028, 0.6246, 0.801], ["O", 0.862, 0.0656, 0.3163], ["O", 0.2466, 0.4924, 0.53], ["O", 0.2128, 0.4023, 0.2611], ["O", 0.5656, 0.9026, 0.0702], ["O", 0.6664, 0.0598, 0.4713], ["Si", 0.915, 0.0349, 0.6733], ["O", 0.7993, 0.4699, 0.2047], ["O", 0.6199, 0.5904, 0.3263], ["O", 0.0625, 0.2737, 0.8653], ["Si", 0.1876, 0.0929, 0.6829], ["Si", 0.5055, 0.8572, 0.7082], ["Nb", 0.7368, 0.4078, 0.5047], ["O", 0.2506, 0.2496, 0.4382], ["O", 0.3507, 0.0287, 0.1941], ["O", 0.1278, 0.4225, 0.7084], ["O", 0.254, 0.4773, 0.064], ["O", 0.4211, 0.3935, 0.4083], ["O", 0.4143, 0.5639, 0.3242], ["Si", 0.1684, 0.3278, 0.7911]]}, "run_times": ["r²SCAN and HSE06 on the channel's crystal in our DFT code (4 atoms): 11 s on 16 vCPUs (Intel Xeon).", "melt and quench of the insulator on the channel with PET-MAD, 10 runs (294 atoms): 771 to 1,895 s each on 16 vCPUs (AMD EPYC, Intel Xeon).", "r²SCAN relaxation of the stack in our DFT code, 10 runs (384 atoms): 396 to 852 s each on 16 vCPUs (AMD EPYC, Intel Xeon).", "melt, quench and vibrations of the glass with PET-MAD, on its energy's gradient, 6 runs (104 atoms): 1,958 to 2,135 s each on 4 vCPUs (Intel Xeon).", "r²SCAN relaxation of the glass in our DFT code, 6 runs (104 atoms): 126 to 1,464 s each on 16 vCPUs (AMD EPYC, Intel Xeon).", "levels of the glass in our DFT code, once with HSE06 and twice with dielectric-dependent PBE0, 6 runs (104 atoms): 241 to 674 s each on 16 vCPUs (AMD EPYC, Intel Xeon)."]}